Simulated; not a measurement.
{"formula": "Sc2WO6", "space_group": "P4_2/mnm", "property": "point defect", "of": {"defect": "interstitial H"}, "method": {"name": "r²SCAN supercell at one k-point, searched from several starting structures in PBEsol, corrected for its size, and set against HSE06's band edges", "program": "VASP 6.6.1, with our DFT code for the band edges and the permittivity, and pydefect 0.10.1 for the correction"}, "notes": ["Charges from +1 to −1 were calculated, in a supercell of 72 atoms whose images lie 9.5 Å apart. There, at one mean-value k-point, away from Γ, VASP relaxed twelve defect structures with PBEsol, and then, with r²SCAN, the best at each charge that the defect held. A relaxation stops, often at its first step in the second functional, once it is predicted to gain under 4 meV more in the first or 8 meV in the second, and that gain is counted. One that runs out of steps may have up to 50 meV left. The size correction (after Kumagai and Oba) uses a static permittivity of 34.", "Only its likeliest places were calculated, so a lower one may have been missed. Only the nearest neighbours are listed, so longer bonds may be left out. In such a compound of W, HSE06's gap may be too wide as well as too narrow, and the levels' depths err with it. The edges' error also passes into the formation energies of charged states, and of those with a shallow or localised carrier.", "The remaining notes are on the crystal's structure and ground state.", "The gap in r²SCAN is typically 20 to 30% too narrow, by our tests.", "With spin–orbit coupling a gap in r²SCAN is usually too narrow, so it needn't be nearer the real one than the gap without."], "structure": {"cell": {"a": 4.755, "c": 9.333}, "sites": [["Sc", "4e", 0, 0, 0.3336], ["W", "2a", 0, 0, 0], ["O", "4f", 0.2875, 0.2875, 0], ["O", "8j", 0.3102, 0.3102, 0.347]], "relaxed_in": "r²SCAN", "starting_structure": "a calculated one from the Alexandria database"}, "values": {"host_band_gap_eV": 3.93, "stable_charges": [1, 0], "further_charges_may_be_stable": true, "transition_levels": [{"charges": "+1/0", "above_valence_band_eV": 3.22, "below_conduction_band_eV": 0.71, "kind": "electron localised at the defect"}], "formation_energy_with_fermi_level_at_valence_band_top_eV": {"+1": -2.12, "0": 1.11, "-1": 5.64}, "formation_energy_with_fermi_level_in_mid_gap_eV": -0.15, "growth_for_these_energies": {"favours_the_defect": "most", "chemical_potentials_from_elements_at_0_K_eV": {"H": -0.71}, "in_equilibrium_with": ["H₂ gas at 1000 K and 1 bar"]}, "unpaired_electrons": {"+1": 0, "0": 1}, "capture_of_a_carrier": {"charge_before": 0, "captures": "hole", "zero_phonon_line_eV": 3.22, "relaxation_energy_eV": 0.84, "mean_phonon_energy_meV": 90, "huang_rhys_factor": 9.4, "classical_barrier_to_nonradiative_capture_eV": 1.67, "emission_peak_if_radiative_eV": 2.38, "emission_width_at_300_K_eV": 0.67}}, "ground_state": {"method": "r²SCAN", "program": "our DFT code", "energy_above_hull_meV_per_atom": 9, "magnetic_order": "none"}, "notes_on_the_results": {"notes": ["Aligned by the mean electrostatic potential, HSE06's valence-band top lies 0.66 eV below r²SCAN's, and its conduction-band bottom 0.45 eV above r²SCAN's, whose gap is 2.81 eV with the supercell's settings. These values leave out spin–orbit coupling, which narrows the ground state's gap by 0.10 eV. Unless it is said below, a deep level stays put while those edges move, so its depth changes by that edge's shift.", "At the level (+1/0) the electron is localised on a single W (one with 6 O neighbours). Its energy is taken from the orbital that it fills, in the distorted cell with that orbital empty, since r²SCAN would spread it out, and moves with the conduction-band bottom from r²SCAN to HSE06. It isn't known whether the defect can turn negative, since no starting structure put a second electron into the first one's distortion.", "At a charge of +1, it has 1 O at 0.99 Å. At a charge of 0 the defect has the localised electron. 68% of its orbital is on one W. The W's 6 bonds to O, of 1.90 to 1.93 Å, lengthen by between 0.00 and 0.09 Å.", "At a charge of −1 it or the atoms near it can rearrange, but the best such structure that was found misses being stable by 0.60 eV where it comes nearest: it has 1 W at 1.64 Å and 3 O at 1.94 to 1.99 Å.", "At a charge of 0 the defect can capture a hole from the valence-band top, which frees 3.22 eV. The atoms then move, by 0.9 amu^½ Å in mass-weighted distance, and give 0.84 eV to phonons, so the emission peaks at 2.38 eV. Of that relaxation, 0.30 eV is the correction for the cell's size, mostly for the ions' polarisation beyond it. The motion and its forces are only those within the cell. By the forces that set off that motion, the phonons' mean energy is 90 meV, and so the Huang–Rhys factor is 9.4. That makes the band 0.65 eV wide at half its height in the cold, and 0.67 eV at 300 K. The two states' parabolas cross 1.7 eV up, which is the classical barrier to capture without light. Any error in HSE06's gap passes into these energies. Stiff modes rule the phonons' mean energy, so the Huang–Rhys factor is a lower bound. The hole is taken from its band's edge, though by this method it first traps itself in this crystal, by 0.43 eV, which would lower the zero-phonon line by as much. In our tests in GaN, this method's emission peaks were 0.15 to 0.9 eV too low.", "By this method an electron also traps itself in the perfect crystal, by 0.53 eV, so no more than the rest of its depth binds it to the defect.", "H₂ is taken as no richer than at 1000 K and 1 bar, and all else is at 0 K. Steam and hydrogen's other gaseous compounds are counted only as solids at 0 K, so in a crystal that hydrogen reduces easily the true formation energy is higher. With the Fermi level less than 2.12 eV above the valence-band top its energy is below zero, so it would form until it had pushed the Fermi level back.", "The remaining notes are on the crystal's structure and ground state.", "The crystal lies 9 meV per atom above another structure of this formula, one built by analogy with a form of Sc₂TeO₆, in space group P321."], "on_the_method": {"known_error": "This sort of defect wasn't checked systematically, but donors' levels deeper than 0.1 eV were 0.4 eV from measured ones on average, and anion vacancies' 0.6 eV; formation energies were 0.5 eV off for Schottky and Frenkel pairs, nearly all in halides, and a like calculation of neutral oxygen vacancies was 0.8 eV off."}}, "run_times": {"this_property": ["Our DFT code, r²SCAN single point (18 atoms, 75 k-points): 6 s on 4 vCPUs (AMD EPYC).", "Our DFT code, HSE06 single point with band energies (18 atoms, 75 k-points, bands at 3 k-points): 92 s on 16 vCPUs (AMD EPYC).", "Our DFT code, r²SCAN single point with band energies (18 atoms, 108 k-points, bands at 4 k-points): 9 s on 4 vCPUs (AMD EPYC).", "Our DFT code, r²SCAN DFPT Γ-point phonons, permittivity and Born charges with their ground state (18 atoms, 64 k-points, further k-points of its own for the field's response): 36 s on 16 vCPUs (AMD EPYC).", "pydefect, finite-size charge corrections, 20 runs: 2 to 4 s each on 4 vCPUs (AMD EPYC), summing to 62 s.", "Its runs, timed or not, include those on the perfect crystal, and any on an element, but not those behind its hull of competing phases."]}}